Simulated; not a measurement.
{"formula": "C18H34Ge4S2", "space_group": "P-1", "property": "effective masses", "method": {"name": "r²SCAN+rVV10 without spin–orbit coupling or phonons, as the bare bands' conductivity masses, averaged over each edge's carriers at 300 K", "program": "The DFT code and BoltzTraP2 26.3.1"}, "notes": ["A carrier's mass is the harmonic mean over directions.", "The distance to the next band is the least at one k-point, among the states within 0.1 eV of the edge.", "Values are capped at 50 mₑ. A heavier mass is only rough, and the interpolation's noise can make it far too light.", "Coordinates of k are in the reciprocal axes of the conventional cell.", "The remaining notes are on the crystal's structure and ground state.", "In a crystal of molecules, the gap in r²SCAN+rVV10 was typically 35 to 45% narrower than by G₀W₀ in our tests."], "values": {"electron_mass_mₑ": 5.5, "electron_masses_by_direction_mₑ": {"along a": 2.2, "at 6° from the normal to the ac plane": 12, "normal to the ab plane": "over 50"}, "electron_density_of_states_mass_mₑ": 5.4, "effective_density_of_conduction_states_at_300_K_per_cm3": 3.1e+20, "conduction_bottom_at": "zone-boundary point k = (0.5, 0, 0)", "distance_to_the_next_conduction_band_eV": 1.27, "hole_mass_mₑ": 3.7, "hole_masses_by_direction_mₑ": {"along b": 1.2, "at 3° from the normal to the bc plane": "over 50", "at 4° from c": "over 50"}, "hole_density_of_states_mass_mₑ": 7.0, "effective_density_of_valence_states_at_300_K_per_cm3": 4.7e+20, "valence_top_at": "zone-boundary point k = (0, 0.5, −0.5)", "distance_to_the_next_valence_band_eV": 0.93}, "structure": {"cell": {"a": 6.633, "b": 8.369, "c": 12.243, "alpha": 92.22, "beta": 95.35, "gamma": 111.97}, "sites": [["Ge", "2i", 0.2074, 0.4632, 0.2443], ["Ge", "2i", 0.2599, 0.7429, 0.3306], ["C", "2i", 0.0497, 0.7333, 0.4348], ["C", "2i", 0.0692, 0.9822, 0.0424], ["C", "2i", 0.1058, 0.6724, 0.793], ["C", "2i", 0.2134, 0.8714, 0.2082], ["C", "2i", 0.2946, 0.0405, 0.0583], ["C", "2i", 0.3375, 0.3348, 0.3383], ["C", "2i", 0.3409, 0.5053, 0.1073], ["C", "2i", 0.3742, 0.9769, 0.1508], ["C", "2i", 0.439, 0.1206, 0.6067], ["H", "2i", 0.0598, 0.8629, 0.4599], ["H", "2i", 0.1164, 0.3429, 0.6032], ["H", "2i", 0.083, 0.6723, 0.5078], ["H", "2i", 0.1254, 0.7812, 0.851], ["H", "2i", 0.1889, 0.5951, 0.8322], ["H", "2i", 0.1839, 0.7223, 0.7202], ["H", "2i", 0.2669, 0.5769, 0.0556], ["H", "2i", 0.2605, 0.3123, 0.4142], ["H", "2i", 0.3123, 0.2104, 0.2959], ["H", "2i", 0.3245, 0.1286, 0.6631], ["H", "2i", 0.3141, 0.3822, 0.063], ["H", "2i", 0.3989, 0.1265, 0.0048], ["H", "2i", 0.4001, 0.1669, 0.5286], ["H", "2i", 0.419, -0.0143, 0.5929], ["H", "2i", 0.4534, 0.9912, 0.8246], ["H", "2i", 0.4833, 0.4205, 0.8769], ["H", "2i", 0.487, 0.5929, 0.6409], ["S", "2i", 0.0392, 0.1502, 0.8546]], "relaxed_in": "r²SCAN+rVV10", "starting_structure": "a measured one from the Crystallography Open Database"}, "ground_state": {"method": "r²SCAN+rVV10", "program": "dft", "energy_above_hull_meV_per_atom": 136, "magnetic_order": "none"}, "notes_on_the_results": {"notes": ["Electrons, whose edge lies at the zone-boundary point k = (0.5, 0, 0): 2.22 mₑ along a, 11.8 at 6° from the normal to the ac plane and 170 normal to the ab plane, with a harmonic mean of 5.54. Their density-of-states mass, with all bands and valleys, is 5.40 mₑ. At the edge's own wavevector, the next band lies 1.39 eV higher. Among the states within 0.1 eV of the edge, that vertical distance falls to about 1.27 eV.", "Holes, whose edge lies at the zone-boundary point k = (0, 0.5, −0.5): 1.25 mₑ along b, 120 at 3° from the normal to the bc plane and 230 at 4° from c, with a harmonic mean of 3.70. Their density-of-states mass, with all bands and valleys, is 7.05 mₑ. At the edge's own wavevector, the next band lies 1.08 eV lower. Among the states within 0.1 eV of the edge, that vertical distance falls to about 0.93 eV.", "The remaining notes are on the crystal's structure and ground state.", "Its volume ends 5% smaller than in the measured structure from which it began. The calculation leaves out thermal and zero-point expansion."], "on_the_method": {"known_error": "We have no test on crystals of molecules or on bands as narrow as its electrons' and holes', whose masses depend strongly on the functional, and whose real carriers often hop as small polarons."}}, "run_times": {"this_property": ["r²SCAN+rVV10 single point with band energies, 5 runs (58 atoms, 18 k-points): from 14 s (bands at 52 k-points) to 57 s (bands at 320 k-points) on 16 vCPUs, summing to 2.9 min.", "BoltzTraP2, band interpolation and Boltzmann transport (58 atoms, 2 bands, 572 irreducible k-points): 6 s on 4 vCPUs (AMD EPYC).", "Together these used 47 vCPU-minutes."]}}